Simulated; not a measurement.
{"formula": "ScMgRh", "space_group": "Pnma", "property": "relaxed structure and formation energy", "method": {"name": "r²SCAN", "program": "dft", "known_error": "On alloys and other crystals with few anions or none in our tests, it missed measured formation enthalpies by 0.05 eV per atom and volumes by 1.5% on average. Its competing phases and elements may have used any of our builds. Put on one zero, their energies agreed within 0.13 meV per atom in nine of ten, but about one magnetic run in fifty ended in another state."}, "notes": ["A learned potential took the relaxation's first steps, and DFT finished it. No distortion of lower symmetry was looked for, except any that an order of spins or orbitals brings, so the crystal may be unstable against one.", "The hull is built from a list of measured and predicted phases of these elements, in the same method. Most of those were relaxed by a learned potential and then loosely by DFT, which in a few left the potential's cell as it was.", "In our tests the cohesive energies of 22 transition metals missed by 0.4 eV per atom on average, and a compound carries its elements' errors in proportion.", "The states at the Fermi level are averaged over about 0.1 eV.", "The formation energy is relative to hcp Sc (ferromagnetic in r²SCAN, unlike the real metal; the moments lower that metal by about 40 meV per Sc atom), hcp Mg and fcc Rh.", "Our list of phases has no other structure of this formula, so none was compared."], "structure": {"cell": {"a": 6.647, "b": 3.95, "c": 8.349}, "sites": [["Sc", "4c", 0.034, 0.25, 0.1707], ["Mg", "4c", 0.1408, 0.25, 0.5578], ["Rh", "4c", 0.2408, 0.25, 0.865]], "relaxed_in": "r²SCAN", "before_relaxation": {"source": "a calculated one from the Alexandria database", "space_group": "Pnma", "cell": {"a": 6.69, "b": 3.995, "c": 8.324}, "sites": [["Sc", "4c", 0.036, 0.25, 0.1701], ["Mg", "4c", 0.1401, 0.25, 0.5587], ["Rh", "4c", 0.2396, 0.25, 0.8674]]}}, "values": {"formation_energy_eV_per_atom": -0.622, "energy_above_hull_meV_per_atom": 94, "cohesive_energy_eV_per_atom": 4.35, "band_gap_eV": 0.0, "states_at_fermi_level_per_eV_per_atom": 0.56, "unenhanced_sommerfeld_coefficient_mJ_per_K2_per_mol_of_atoms": 1.33, "density_g_per_cm3": 5.22, "volume_Å3_per_atom": 18.27, "magnetic_order": "none", "dimensions_of_bonding": 3, "is_polar": false, "nearest_neighbours_Å": {"Mg–Rh": 2.65, "Sc–Rh": 2.71}, "neighbours": {"Sc": "5 Rh (2 at 2.71, 1 at 2.90 and 2 at 2.96 Å), 6 Mg at 3.08 to 3.31 Å and 4 Sc (2 at 3.50 and 2 at 3.58 Å)", "Mg": "4 Rh (1 at 2.65, 2 at 2.67 and 1 at 2.74 Å), 2 Mg at 2.89 Å and 6 Sc at 3.08 to 3.31 Å [distorted cuboctahedron]", "Rh": "4 Mg (1 at 2.65, 2 at 2.67 and 1 at 2.74 Å) and 5 Sc (2 at 2.71, 1 at 2.90 and 2 at 2.96 Å)"}, "shortest_distances_of_other_pairs_Å": {"Rh–Rh": 3.84}, "lowest_mixture_of_other_formulas": [{"formula": "ScRh", "space_group": "Pm-3m", "share_of_atoms": 0.667, "formation_energy_eV_per_atom": -1.075, "structure_is_from": "the Materials Project"}, {"formula": "Mg", "share_of_atoms": 0.333}], "energy_above_that_mixture_meV_per_atom": 94}, "notes_on_the_results": {"notes": ["No lower state came from starting with parallel or opposed spins."]}, "run_times": {"relaxation_and_ground_state": ["The learned potential PET-MAD, first guess at the structure, which DFT may not use (12 atoms): 20 s on 4 vCPUs (Intel Xeon).", "r²SCAN single point, 7 runs (12 atoms): from 12 s (144 k-points, light settings) to 34 s (144 k-points, spin-polarised, light settings) on 4 vCPUs (Intel Xeon), summing to 2.8 min.", "r²SCAN single point, 4 runs: from 8 s (12 atoms, 144 k-points, spin-polarised, light settings) to 21 s (24 atoms, 72 k-points, spin-polarised, light settings) on 16 vCPUs (AMD EPYC), summing to 56 s.", "r²SCAN relaxation (12 atoms, 168 k-points, 6 steps): 16 s on 16 vCPUs (AMD EPYC).", "r²SCAN single point with band energies (12 atoms, 200 k-points, bands at 195 k-points): 12 s on 16 vCPUs (AMD EPYC).", "Together these used 35 vCPU-minutes."]}}